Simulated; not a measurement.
{"formula": "Cu3InS4", "space_group": "Pmn2_1", "property": "band gap", "method": {"name": "HSE06, without phonons or spin–orbit coupling", "program": "dft", "known_error": "In our tests HSE06 closed several narrow gaps, of up to 0.3 eV, and an optical one of 0.75 eV. A zero can also be false where the real crystal has a lower symmetry."}, "notes": ["The calculation keeps the crystal's symmetry, so it could miss a gap that needs orbitals or charges to order, or atoms to pair."], "values": {"band_gap_eV": 0.0, "band_gap_with_spin_orbit_eV": null}, "structure": {"cell": {"a": 7.503, "b": 6.481, "c": 6.295}, "sites": [["Cu", "2a", 0, 0.1728, 0], ["Cu", "4b", 0.2496, 0.6644, 0.001], ["In", "2a", 0, 0.8379, 0.5007], ["S", "2a", 0, 0.1961, 0.6428], ["S", "2a", 0, 0.839, 0.1055], ["S", "4b", 0.2342, 0.3435, 0.144]], "relaxed_in": "r²SCAN", "starting_structure": "a calculated one from the Alexandria database"}, "ground_state": {"method": "r²SCAN", "program": "dft", "energy_above_hull_meV_per_atom": 11, "band_gap_eV": 0.0, "magnetic_order": "none"}, "notes_on_the_results": {"notes": ["HSE06 with spin–orbit coupling wasn't run, since so plain a metal would have no gap with it either.", "The remaining notes are on the crystal's structure and ground state.", "Another structure of this formula, one built by analogy with a form of Cu₃SnS₄, in space group I-42m, lies 8 meV per atom below the crystal."]}, "run_times": {"this_property": ["HSE06 single point with band energies (16 atoms, 54 k-points, bands at 9 k-points): 60 s on 16 vCPUs (AMD EPYC).", "HSE06 single point (16 atoms, 54 k-points): 43 s on 16 vCPUs (AMD EPYC).", "Together these used 27 vCPU-minutes."]}}